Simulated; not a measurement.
{"formula": "HgCd4Se5", "space_group": "R3m", "property": "piezoelectric response", "method": {"name": "r²SCAN+rVV10, from the Berry phases and stresses of strained cells, the Born charges and the vibrations at Γ, at 0 K, with the response to a field in r²SCAN", "program": "dft", "known_error": "In our tests of r²SCAN on three crystals like wurtzite, d₃₃ was 2 to 20% from the measured one, and a soft crystal's coefficients, or those whose electrons' and atoms' parts largely cancel, can be much further off."}, "notes": ["The coefficients are the independent ones of one domain, in Voigt's notation, with x along a and y in the plane of a and b. e is for a held strain, and d for a free crystal.", "The values leave out spin–orbit coupling."], "caution": "Some of these results are doubtful; see the notes after them.", "structure": {"cell": {"a": 4.322, "c": 52.879}, "sites": [["Hg", "3a", 0, 0, 0], ["Cd", "3a", 0, 0, 0.1997], ["Cd", "3a", 0, 0, 0.4], ["Cd", "3a", 0, 0, 0.5995], ["Cd", "3a", 0, 0, 0.7999], ["Se", "3a", 0, 0, 0.0503], ["Se", "3a", 0, 0, 0.2497], ["Se", "3a", 0, 0, 0.45], ["Se", "3a", 0, 0, 0.6494], ["Se", "3a", 0, 0, 0.8499]], "relaxed_in": "r²SCAN+rVV10", "starting_structure": "a calculated one from the Alexandria database"}, "values": {"largest_longitudinal_e_C_per_m2": 0.29, "largest_longitudinal_d_pC_per_N": 6.9, "largest_shear_d_pC_per_N": 12.1, "size_of_hydrostatic_d_pC_per_N": 0.0, "largest_longitudinal_g_mV_m_per_N": 62.7, "largest_thickness_coupling_k2_percent": 0.9, "largest_shear_thickness_coupling_k2_percent": 2.6, "largest_clamped_film_e31f_C_per_m2": 0.3, "largest_harvesting_figure_GPa": 0.8, "e_C_per_m2": {"e15": -0.14, "e22": -0.21, "e31": -0.14, "e33": 0.27}, "d_pC_per_N": {"d15": -6.2, "d22": -5.2, "d31": -3.2, "d33": 6.5}, "elastic_constants_GPa": {"C11": 77.9, "C12": 44.7, "C13": 40.0, "C33": 81.8, "C44": 12.0, "C14": -6.4}}, "ground_state": {"method": "r²SCAN+rVV10", "program": "dft", "energy_above_hull_meV_per_atom": 7, "magnetic_order": "none"}, "notes_on_the_results": {"notes": ["The longitudinal e is largest in size along (x, y, z) = (0.00, 0.95, 0.33), at −0.29 C/m². Of that, +0.83 comes from the electrons with the atoms held, and −1.12 from the atoms' shifts.", "A plate's most nearly longitudinal thickness vibration has a coupling k² of up to 0.9%, with the plate's normal along (x, y, z) = (0.00, 0.94, 0.33). Along it, the static permittivity with the cell held is 12.7, and the stiffness against stretching is 82 GPa. A shear thickness vibration's k² is up to 2.6%, with the normal along a. Its motion is along (x, y, z) = (0.00, 0.82, −0.57), with an e of 0.25 C/m² in size and a stiffness at zero field of 21.1 GPa. The static permittivity along that normal is 12.8.", "In a film that its substrate holds in the plane, the transverse coefficient e₃₁,f, which is the charge on its faces for a stretch in the plane, is up to 0.30 C/m² in size, with the film's normal along (x, y, z) = (0.00, 0.94, 0.34). With that normal, e₃₁,f is +0.30 C/m² for a stretch along (x, y, z) = (1.00, 0.00, 0.00), against +0.28 for one across that. Of the +0.30, −0.82 comes from the electrons with the atoms held, and +1.12 from the atoms' shifts, to which the vibration at 168 cm⁻¹ (60% Se and 40% Cd, by kinetic energy) gives +0.64. The harvesting figure e₃₁,f²/ε is up to 0.8 GPa, with the normal along (x, y, z) = (0.00, 0.94, 0.34), where the film's relative permittivity is 12.8.", "In size, the largest longitudinal d is 6.9 pC/N, along (x, y, z) = (0.00, 0.95, 0.32). The largest voltage coefficient g of a plate with electrodes on its faces, which is d over the free crystal's permittivity, both along its normal, is 62.7 mV m/N, along c. The largest shear coefficient of any cut is 12.1 pC/N in size, with the field along a, and the shear in a plane that contains the field. The hydrostatic coefficient, which is the polarisation that an equal pressure on all sides gives, is 0.0 pC/N in size. For a field along the polar axis, in whichever sense gives the larger result, the least of the three principal strain coefficients is −3.2 pC/N.", "The electrons' and the atoms' parts largely cancel, so e and the figures that follow from it are rough.", "The lowest vibration at Γ, at 18 cm⁻¹, is too near zero to tell whether the crystal would distort.", "The remaining notes are on the crystal's structure and ground state.", "In r²SCAN+rVV10, a gap as narrow as this crystal's is often half the real one, or less."]}, "run_times": {"this_property": ["r²SCAN+rVV10 finite-difference Γ-point phonons with their ground state (10 atoms, 169 k-points): 2.4 min on 16 vCPUs (AMD EPYC).", "r²SCAN DFPT permittivity and Born charges with their ground state (10 atoms, 169 k-points, further k-points of its own for the field's response): 67 s on 16 vCPUs (AMD EPYC).", "r²SCAN+rVV10 single point with Berry-phase polarisation, 5 runs (10 atoms, 11×11×11 k-mesh): 3.2 to 6.2 min each on 16 vCPUs (AMD EPYC), summing to 26 min.", "Together these used 7.8 vCPU-hours."]}}